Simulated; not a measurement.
{"formula": "MgP2", "space_group": "P2_1/c", "property": "band gap under pressure", "method": {"name": "r²SCAN, from cells of slightly less and more volume with the shape and atoms relaxed, at 0 K", "program": "dft", "known_error": "In our tests of r²SCAN on nine mostly stiff crystals without moments, the gap's dE/d ln V was on average 1.0 eV from the measured one and its dE/dP 7 meV per GPa, though a soft crystal's error per GPa can be many times that."}, "caution": "Some of these results are doubtful; see the notes after them.", "values": {"gap_slope_with_pressure_meV_per_GPa": 15.4, "gap_slope_with_log_volume_eV": -0.83, "least_direct_gap_slope_with_log_volume_eV": null, "hydrostatic_bulk_modulus_GPa": 54.2}, "structure": {"cell": {"a": 9.38, "b": 7.635, "c": 7.937, "beta": 102.34}, "sites": [["Mg", "4e", 0.0742, 0.2468, 0.3912], ["Mg", "4e", 0.3897, 0.6004, 0.2243], ["P", "4e", 0.0945, 0.7368, 0.901], ["P", "4e", 0.2321, 0.5267, 0.4498], ["P", "4e", 0.2464, 0.5164, 0.9161], ["P", "4e", 0.3679, 0.5625, 0.7109]], "relaxed_in": "r²SCAN", "starting_structure": "a guess, made by putting other elements into another crystal's structure, and relaxing or resizing it with learned potentials"}, "ground_state": {"method": "r²SCAN", "program": "dft", "energy_above_hull_meV_per_atom": 64, "band_gap_eV": 1.0, "magnetic_order": "none"}, "notes_on_the_results": {"notes": ["With 2% less and more volume (steps of 0.02 in ln V), and the shape and atoms relaxed, the pressure changes by +1.11 and −1.06 GPa, which is a bulk modulus of 54.2 GPa. Each 1% of volume changes a by 0.24%, b by 0.42% and c by 0.34%, and the angles too.", "The r²SCAN gap changes by +16 meV when squeezed and by −18 meV when stretched, so dE/d ln V is −0.83 eV and dE/dP is 15.4 meV per GPa.", "The least direct gap changes by +43 meV when squeezed and by −31 meV when stretched. Those make no single slope. The squeezed side alone gives a dE/d ln V of −2.15 eV and the stretched side −1.54, and neither counts as a result.", "A slope of under 1 eV in the volume is within the method's error, so even its sign is unsure.", "The remaining notes are on the crystal's structure and ground state.", "At its size, the gap in r²SCAN is typically 20 to 40% too narrow, by our tests, and can be under half the real one."]}, "run_times": {"this_property": ["r²SCAN relaxation in a fixed cell, 7 runs (24 atoms, 72 k-points): from 13 s (3 steps) to 47 s (5 steps) on 16 vCPUs (Intel Xeon), summing to 3.3 min.", "r²SCAN single point with band energies, 3 runs (24 atoms): from 12 s (3×3×3 k-mesh, bands at 43 k-points) to 14 s (40 k-points, bands at 49 k-points) on 16 vCPUs (Intel Xeon), summing to 40 s.", "Together these used 63 vCPU-minutes."]}}